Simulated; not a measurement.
{"formula": "W3Si", "space_group": "Pm-3n", "property": "electron–phonon coupling and superconductivity", "method": {"name": "Harmonic phonons and their coupling to the electrons by linear response in PBEsol, with spin–orbit coupling, and then the isotropic Eliashberg equations, with an assumed μ* of 0.13, the conventional value (arXiv:cond-mat/9604124), which we take at the phonons' root mean square energy", "program": "dft", "known_error": "In our tests on 11 heavy superconductors it gave 0.4 to 3.4 times the measured transition temperatures, and typically 0.8 times."}, "notes": ["The mesh of phonons stands for a supercell 15 Å wide. The electrons' smearing of 0.4 eV, with which the phonons were calculated, can hide a weak charge-density wave. For the sums over the Fermi surface, the phonons and their coupling were interpolated onto a much denser mesh.", "Our own script gets the gap at 0 K, which is Δ and not 2Δ, from the isotropic transition by Mitrović's fit, the coherence length from that gap, and the penetration depth from λ and the plasma energy, as means over directions for a crystal without defects.", "It's in PBEsol since we don't run r²SCAN's linear response with spin–orbit coupling."], "caution": "Some of these results are doubtful; see the notes after them.", "values": {"electron_phonon_coupling_lambda": 0.46, "lambda_by_the_element_that_moves": {"W": 0.42, "Si": 0.04}, "three_lowest_branches_share_of_lambda_percent": 12, "most_strongly_coupled_share_of_the_zone_that_gives_half_of_lambda_percent": 47, "superconducting_temperature_K": 0.86, "superconducting_temperature_at_other_mu_star_K": {"0.10": 1.6, "0.16": 0.39}, "superconducting_temperature_anisotropic_K": 0.89, "superconducting_temperature_by_mcmillans_formula_K": 0.96, "superconducting_temperature_by_allen_and_dynes_formula_K": 0.97, "superconducting_gap_meV": 0.13, "london_penetration_depth_nm": 42, "coherence_length_nm": 740, "sommerfeld_coefficient_with_phonon_enhancement_mJ_per_K2_per_mol_of_formula_units": 5.5, "states_of_both_spins_at_fermi_level_per_eV_per_atom": 0.4, "plasma_energy_eV": 5.7, "root_mean_square_fermi_speed_1e6_m_per_s": 0.67, "coupling_weighted_logarithmic_mean_phonon_energy_meV": 18, "coupling_weighted_root_mean_square_phonon_energy_meV": 20, "lambda_times_mean_square_phonon_energy_meV2": 190, "phonon_energy_below_which_half_of_lambda_lies_meV": 16, "highest_phonon_energy_meV": 41}, "measured": ["Measured: superconducting temperature 1.2 K (A15)."], "structure": {"cell": {"a": 4.914}, "sites": [["W", "6c", 0.25, 0, 0.5], ["Si", "2a", 0, 0, 0]], "relaxed_in": "r²SCAN", "starting_structure": "a calculated one from the Alexandria database"}, "ground_state": {"method": "r²SCAN", "program": "dft", "energy_above_hull_meV_per_atom": 64, "magnetic_order": "none"}, "notes_on_the_results": {"notes": ["The values aren't for the structure given, but for the one to which it relaxes again in PBEsol without spin–orbit coupling, where its volume is 0.9% smaller.", "The anisotropic transition temperature is from equations that let the gap vary over the Fermi surface, and follow the density of states away from the Fermi level. At a quarter of that temperature, the middle 90% of the states at the Fermi level have gaps of 0.110 to 0.154 meV, a spread of 33% of their mean. With a transition under 1 K, that spread is unsure, and isn't among the values.", "With an eighth of the points on the mesh for the Fermi surface, λ comes out within 1%, and the transition within 0.1 K. The full mesh's density of states is within 3% of the converged one. The phonons' own mesh wasn't refined. The phonons were calculated directly at none of the wavevectors that would double the primitive cell, so an instability there could be missed.", "The remaining notes are on the crystal's structure and ground state.", "Learned potentials relaxed some other structures of this formula and put them higher, and DFT didn't calculate them, so one may still be lower."]}, "run_times": {"this_property": ["PBEsol single point, 2 runs (8 atoms): 4 s (5×5×5 k-mesh) and 4 s (686 k-points) on 4 vCPUs.", "PBEsol relaxation (8 atoms, 500 k-points, 5 steps): 18 s on 4 vCPUs (Intel Xeon Platinum 8124M).", "PBEsol+SOC DFPT electron–phonon coupling with its ground state, Boltzmann resistivity and Eliashberg equations (8 atoms, 6×6×6 k-mesh, 3×3×3 q-mesh, 18×18×18 fine k- and q-mesh): 12 min on 60 vCPUs (Intel Xeon).", "Together these used 12 vCPU-hours."]}}